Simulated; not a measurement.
{"material": "amorphous W₈₀Ni₂₀", "family": "amorphous metals", "design": {"base": "W", "second": "Ni", "second_percent": 20, "third": null, "third_percent": 0, "fourth": null, "fourth_percent": 0}, "nominal_atomic_percent": {"Ni": 20.0, "W": 80.0}, "method": "One cell of this glass, which learned potentials quenched from the melt and DFT then relaxed. One cell's values scatter about the glass's. So fast a quench leaves more disorder than a real glass has, and the composition may really crystallise or unmix. VASP then calculated the cells in r²SCAN at one k-point, without spin. A cell counts as relaxed if no force is over 0.15 eV/Å. A learned potential proposes how the ions follow a strain, and directions in which it slides are pinned. That can leave one cell's modulus a fifth too high. The moduli are Voigt's averages, an upper bound. Neighbours are counted within the mean of their solid-angle shells, and their means are over the atoms. The mean bond length averages each kind of bond's median. The formation energy is from the elements' crystals and molecules, whose runs had their own cutoff and k-meshes, with no correction.", "check_against_measurements": {"summary": "Against measurements on amorphous metals, this method's mean error, and its root-mean-square error in a change, were: density 3% high and 9% (31 cases); Young's modulus 9% low and 17% (58 cases, and 2 with no value). Over amorphous materials of all sorts, they were 1% high and 2% for 50 bond lengths, and 1% high and 13% for 53 coordination numbers. No formation energy or thermal conductivity was compared. Magnetisations were compared almost only for alloys rich in Fe, Co and Ni. The spins start parallel, so a dilute alloy can keep a moment here and really be no ferromagnet, as Co₄₅Y₅₅ did, with 0.12 T.", "properties": {"density": {"bar": "missed, with an error in a change of 9%, against a bar of 5.5% and 80% for predicting no change", "least_change_taken_as_resolved": "10%"}, "Young's modulus": {"bar": "missed, with an error in a change of 17% (20% among films), against a bar of 11% and 81% for predicting no change", "least_change_taken_as_resolved": "22%"}}}, "caution": "Some of these results are doubtful; see the notes after them.", "atoms_in_the_cell": {"Ni": 20, "W": 80}, "density_g_per_cm3": 17.369, "mean_coordination": 12.72, "mean_bond_length_angstrom": 2.806, "formation_energy_ev_per_atom": 0.322, "failures": ["It gave no elastic constants. The learned potential, which proposes the ions' moves, kept sliding into other minima."], "structure_from_the_learned_potential": {"cubic_cell_side_angstrom": 11.494, "positions_angstrom": {"Ni": [[6.486, 1.5, 0.015], [6.349, 3.65, 10.313], [0.175, 9.305, 2.547], [5.963, 8.023, 3.575], [5.026, 10.33, 4.235], [2.649, 3.329, 9.693], [2.931, 0.745, 10.03], [4.302, 7.182, 8.57], [0.491, 10.668, 4.519], [8.471, 2.851, 5.631], [6.934, 5.815, 0.099], [10.638, 2.193, 2.037], [2.991, 7.485, 10.857], [8.755, 7.302, 3.194], [1.018, 8.317, 9.5], [0.669, 6.448, 11.337], [7.044, 10.384, 0.508], [9.295, 10.689, 10.75], [0.11, 10.722, 10.219], [10.229, 11.4, 3.011]], "W": [[3.924, 1.113, 4.532], [2.652, 3.422, 5.142], [10.103, 2.407, 7.785], [10.017, 4.727, 6.93], [7.38, 3.827, 7.873], [0.874, 1.618, 9.082], [6.59, 6.017, 9.3], [3.024, 5.975, 6.243], [8.261, 3.399, 1.005], [8.156, 10.012, 6.585], [4.14, 2.486, 11.428], [1.34, 3.78, 7.315], [10.801, 4.376, 0.603], [6.786, 0.712, 4.912], [4.964, 8.494, 6.229], [4.598, 6.707, 1.559], [1.314, 2.416, 0.439], [2.517, 5.816, 3.33], [8.615, 1.786, 3.393], [1.076, 8.002, 4.721], [4.966, 5.489, 4.309], [5.55, 4.065, 1.309], [3.493, 3.035, 2.59], [2.13, 5.955, 9.086], [0.868, 0.974, 6.346], [8.546, 6.783, 7.731], [7.117, 10.772, 9.392], [8.937, 4.322, 9.963], [11.28, 9.603, 6.619], [7.584, 10.318, 3.287], [1.532, 10.61, 8.334], [4.749, 9.585, 1.823], [8.127, 1.767, 9.815], [4.889, 11.165, 11.127], [5.796, 0.805, 2.293], [9.994, 6.89, 5.325], [3.605, 8.075, 4.076], [9.251, 6.436, 0.811], [9.902, 9.286, 4.341], [4.11, 9.984, 8.795], [2.822, 10.511, 5.825], [10.37, 6.532, 9.701], [8.18, 8.331, 10.567], [1.305, 1.295, 3.369], [6.392, 3.152, 3.643], [2.396, 8.32, 7.19], [0.243, 11.394, 1.06], [10.437, 1.803, 10.854], [5.363, 11.205, 6.848], [11.283, 6.668, 2.542], [3.089, 0.567, 1.421], [7.441, 7.773, 5.408], [0.267, 6.71, 7.4], [9.737, 0.406, 5.529], [5.819, 5.98, 6.828], [6.612, 8.574, 8.205], [9.578, 4.529, 3.341], [2.448, 10.223, 3.083], [11.031, 2.788, 4.981], [5.379, 1.597, 8.994], [7.633, 1.141, 7.328], [2.374, 9.9, 11.348], [5.563, 2.834, 6.2], [0.2, 4.191, 9.604], [6.989, 8.05, 1.397], [4.359, 4.194, 8.122], [0.532, 5.274, 5.049], [9.916, 8.983, 8.773], [11.148, 8.683, 0.058], [3.234, 1.488, 7.486], [10.063, 11.487, 8.336], [4.4, 5.367, 10.614], [2.092, 7.892, 1.643], [0.85, 3.9, 2.782], [7.695, 5.127, 5.247], [2.367, 4.896, 0.651], [8.664, 0.633, 1.111], [7.057, 5.64, 2.649], [5.347, 8.398, 10.724], [9.319, 9.35, 1.596]]}}, "structure_relaxed_by_dft": {"cubic_cell_side_angstrom": 11.493, "positions_angstrom": {"Ni": [[6.504, 1.478, 0.044], [6.372, 3.64, 10.325], [0.161, 9.3, 2.58], [6.007, 8.003, 3.56], [5.01, 10.319, 4.246], [2.642, 3.36, 9.687], [2.974, 0.765, 9.982], [4.265, 7.197, 8.554], [0.49, 10.71, 4.494], [8.44, 2.864, 5.632], [6.898, 5.842, 0.065], [10.659, 2.194, 2.093], [2.98, 7.463, 10.846], [8.719, 7.299, 3.198], [1.082, 8.29, 9.518], [0.704, 6.409, 11.362], [7.072, 10.391, 0.443], [9.266, 10.649, 10.724], [0.094, 10.705, 10.284], [10.209, 11.423, 3.03]], "W": [[3.979, 1.122, 4.489], [2.605, 3.444, 5.136], [10.075, 2.379, 7.798], [9.991, 4.707, 6.817], [7.374, 3.828, 7.858], [0.846, 1.589, 9.127], [6.545, 5.962, 9.25], [2.998, 5.974, 6.271], [8.241, 3.383, 1.041], [8.255, 9.959, 6.679], [4.157, 2.461, 11.409], [1.279, 3.76, 7.3], [10.801, 4.378, 0.642], [6.809, 0.664, 4.919], [4.956, 8.569, 6.256], [4.611, 6.729, 1.541], [1.337, 2.393, 0.477], [2.493, 5.855, 3.308], [8.6, 1.804, 3.39], [1.11, 8.046, 4.727], [4.941, 5.487, 4.274], [5.554, 4.046, 1.287], [3.497, 3.029, 2.593], [2.115, 5.924, 9.064], [0.843, 0.965, 6.384], [8.524, 6.743, 7.743], [7.092, 10.802, 9.363], [8.927, 4.318, 9.98], [11.321, 9.605, 6.606], [7.582, 10.319, 3.251], [1.533, 10.629, 8.379], [4.793, 9.622, 1.829], [8.147, 1.748, 9.803], [4.885, 11.157, 11.114], [5.844, 0.775, 2.318], [9.929, 6.989, 5.42], [3.653, 8.055, 4.066], [9.225, 6.404, 0.8], [9.888, 9.307, 4.35], [4.14, 9.992, 8.757], [2.801, 10.559, 5.82], [10.346, 6.509, 9.715], [8.22, 8.314, 10.546], [1.327, 1.324, 3.36], [6.378, 3.134, 3.627], [2.387, 8.362, 7.158], [0.311, 11.406, 1.132], [10.437, 1.805, 10.91], [5.302, 11.27, 6.811], [11.245, 6.726, 2.582], [3.14, 0.558, 1.435], [7.421, 7.821, 5.45], [0.283, 6.698, 7.405], [9.746, 0.439, 5.562], [5.772, 6.02, 6.794], [6.586, 8.541, 8.27], [9.556, 4.53, 3.377], [2.448, 10.186, 3.072], [11.018, 2.787, 4.97], [5.391, 1.636, 9.011], [7.622, 1.113, 7.313], [2.392, 9.897, 11.292], [5.573, 2.787, 6.177], [0.192, 4.144, 9.642], [7.008, 8.054, 1.361], [4.308, 4.218, 8.007], [0.507, 5.33, 5.045], [10.012, 8.934, 8.777], [11.169, 8.623, 0.08], [3.209, 1.525, 7.497], [10.093, 11.453, 8.362], [4.4, 5.34, 10.606], [2.105, 7.911, 1.62], [0.859, 3.925, 2.789], [7.652, 5.184, 5.208], [2.404, 4.848, 0.619], [8.721, 0.612, 1.093], [7.028, 5.628, 2.609], [5.313, 8.347, 10.718], [9.324, 9.382, 1.583]]}}, "notes_on_the_results": {"known_limit": "This method's moduli of metallic glasses are probably too high for r²SCAN, because DFT's stresses are taken along the ions' moves that a learned potential proposes. "}, "run_times": ["melt and quench on the learned potential PET-MAD-S 1.6 (with VASP's single points, to correct its pressure), 6 runs (100 atoms): 6,368 to 7,351 s each on 4 vCPUs (AMD EPYC).", "r²SCAN relaxation in VASP, 6 runs (100 atoms): 782 to 3,096 s each on 16 vCPUs (AMD EPYC, Intel Xeon).", "r²SCAN elastic constants in VASP, 5 runs (100 atoms): 1,459 to 3,018 s each on 16 vCPUs (AMD EPYC, Intel Xeon).", "r²SCAN elastic constants in VASP, with no result: 1,016 s on 16 vCPUs (AMD EPYC)."]}